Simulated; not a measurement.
{"formula": "CoCr3(PO4)4", "space_group": "Pm", "property": "band gap and magnetic moments under pressure", "method": {"name": "r²SCAN+U (U = 2.3 eV on Co and 1 eV on Cr), from cells of slightly less and more volume with the shape and atoms relaxed, at 0 K", "program": "dft", "known_error": "In our tests of r²SCAN on nine mostly stiff crystals without moments, the gap's dE/d ln V was on average 1.0 eV from the measured one and its dE/dP 7 meV per GPa, though a soft crystal's error per GPa can be many times that, and those tests say nothing of a magnet's slopes."}, "notes": ["The remaining notes are on the crystal's structure and ground state.", "In our tests on oxides, the gap in r²SCAN with a U missed measured ones by 0.5 eV on average, and was about as often too wide as too narrow.", "r²SCAN+U can choose the wrong magnetic order, or give one to a crystal that really has none."], "caution": "Some of these results are doubtful; see the notes after them.", "structure": {"cell": {"a": 4.719, "b": 5.658, "c": 9.702, "beta": 90.85}, "sites": [["Co", "1a", -0.0061, 0, 0.0096], ["Cr", "1a", 0.3906, 0, 0.5087], ["Cr", "1b", 0.4971, 0.5, 0.0473], ["Cr", "1b", 0.8923, 0.5, 0.5474], ["P", "1a", 0.5558, 0, 0.1893], ["P", "1a", 0.8364, 0, 0.6895], ["P", "1b", 0.0633, 0.5, 0.867], ["P", "1b", 0.3252, 0.5, 0.3648], ["O", "1a", 0.1508, 0, 0.6661], ["O", "1a", 0.2367, 0, 0.1616], ["O", "1a", 0.614, 0, 0.3426], ["O", "1a", 0.7806, 0, 0.8433], ["O", "1b", 0.1216, 0.5, 0.7139], ["O", "1b", 0.2583, 0.5, 0.2126], ["O", "1b", 0.6413, 0.5, 0.3902], ["O", "1b", 0.7482, 0.5, 0.8918], ["O", "2c", 0.2208, 0.2907, 0.9418], ["O", "2c", 0.1739, 0.2899, 0.4426], ["O", "2c", 0.7025, 0.2123, 0.1157], ["O", "2c", 0.6794, 0.2098, 0.6137]], "relaxed_in": "r²SCAN+U (U = 2.3 eV on Co and 1 eV on Cr)", "starting_structure": "a calculated one from the Materials Project"}, "values": {"gap_slope_with_pressure_meV_per_GPa": null, "gap_slope_with_log_volume_eV": null, "least_direct_gap_slope_with_log_volume_eV": -1.99, "log_moment_slope_with_log_volume": 0.05, "hydrostatic_bulk_modulus_GPa": 83.6}, "ground_state": {"method": "r²SCAN+U", "program": "dft", "energy_above_hull_meV_per_atom": 34, "band_gap_eV": 0.82, "magnetic_order": "ferrimagnetic", "kind_of_order_is_decided_in_this_method": false}, "notes_on_the_results": {"notes": ["With 2% less and more volume (steps of 0.02 in ln V), and the shape and atoms relaxed, in the same magnetic order, the pressure changes by +1.73 and −1.61 GPa, which is a bulk modulus of 83.6 GPa. Each 1% of volume changes a by 0.31%, b by 0.39% and c by 0.30%, and the angles too.", "The r²SCAN+U gap changes by −9 meV when squeezed and by −28 meV when stretched. Those make no single slope, as the top of the valence bands moves to another k-point when stretched. The squeezed side alone gives a dE/d ln V of 0.46 eV and the stretched side −1.42, and neither counts as a result.", "The least direct gap changes by +39 meV when squeezed and by −40 meV when stretched, so its dE/d ln V is −1.99 eV and its dE/dP is 23.8 meV per GPa.", "The integral of the spin density's size, which is 0.55 μB per atom, changes by −0.09% when squeezed and by +0.09% when stretched, so d ln m/d ln V is 0.05. The net moment doesn't change."]}, "run_times": {"this_property": ["r²SCAN+U relaxation in a fixed cell, 7 runs (24 atoms, 144 k-points, spin-polarised): from 53 s (2 steps) to 6.4 min (6 steps) on 16 vCPUs, summing to 18 min.", "r²SCAN+U single point with band energies, 3 runs (24 atoms, 144 k-points, spin-polarised): from 43 s to 47 s (both of those: bands at 45 k-points) on 16 vCPUs (AMD EPYC), summing to 2.2 min.", "Together these used 5.4 vCPU-hours."]}}